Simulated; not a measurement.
{"formula": "Y6PtAu5", "space_group": "Immm", "property": "plasma frequency and Fermi velocity", "method": {"name": "r²SCAN", "program": "The DFT code and BoltzTraP2 26.3.1", "known_error": "In our tests on 28 metals, its plasma frequencies missed the measured ones by 13% in the median and were mostly too high, most of all in the magnets Fe and FeSn, at 1.7 and 2.6 times the measured."}, "notes": ["BoltzTraP2 interpolated the bands from 6084 irreducible k-points. The sums over the Fermi surface are at 300 K, without spin–orbit coupling. The plasma frequency is Drude's, unscreened. All electrons are taken to have one mean free path λ, which isn't calculated. Correlations that make electrons heavier are left out."], "values": {"plasma_frequency_eV": 4.86, "rms_fermi_velocity_1e5_m_per_s": 6.24, "resistivity_times_mean_free_path_1e-16_ohm_m2": 13.6, "lowest_plasma_frequency_eV": 4.66, "highest_plasma_frequency_eV": 5.03, "resistivity_times_mean_free_path_along_best_axis_1e-16_ohm_m2": 12.7, "resistivity_times_mean_free_path_along_worst_axis_1e-16_ohm_m2": 14.9}, "structure": {"cell": {"a": 5.042, "b": 7.153, "c": 15.112}, "sites": [["Y", "4g", 0, 0.2432, 0], ["Y", "8l", 0, 0.2537, 0.3363], ["Pt", "2b", 0, 0.5, 0.5], ["Au", "2c", 0.5, 0.5, 0], ["Au", "4i", 0, 0, 0.1727], ["Au", "4j", 0.5, 0, 0.3347]], "relaxed_in": "r²SCAN", "starting_structure": "a calculated one from the Alexandria database"}, "ground_state": {"method": "r²SCAN", "program": "dft", "energy_above_hull_meV_per_atom": 49, "magnetic_order": "none"}, "notes_on_the_results": {"notes": ["The plasma frequency is 5.03 eV along b, 4.88 along a and 4.66 along c, with a root mean square of 4.86. On their own k-mesh, these sums have 0.53 states per eV and atom at the Fermi level.", "The resistivity times λ is 12.7 × 10⁻¹⁶ Ω m² along b, 13.5 along a and 14.9 along c, with a harmonic mean of 13.6."]}, "run_times": {"this_property": ["r²SCAN single point with band energies, 19 runs (12 atoms, 160 k-points): from 11 s (bands at 50 k-points) to 44 s (bands at 903 k-points) on 16 vCPUs (AMD EPYC), summing to 10 min.", "BoltzTraP2, band interpolation and Boltzmann transport, 5 runs (12 atoms): from 5 s (8 bands, 50 irreducible k-points) to 35 s (9 bands, 2,236 irreducible k-points) on 4 vCPUs (AMD EPYC), summing to 64 s.", "BoltzTraP2, band interpolation and Boltzmann transport (12 atoms, 9 bands, 6,084 irreducible k-points): 2.5 min on 32 vCPUs (AMD EPYC).", "Together these used 4.1 vCPU-hours."]}}